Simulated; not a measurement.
{"formula": "CaAuIn4", "space_group": "Cmcm", "property": "optical response and colour of a metal", "method": {"name": "r²SCAN", "program": "dft", "known_error": "In our tests on 21 metals, its reflectance near 633 nm missed the measured one by 4 percentage points in the median, but by 19 to 28 in copper, TiN and AuAl₂, and in an earlier test by 38 in VN."}, "notes": ["The spectrum is that of independent particles, without local fields or spin–orbit coupling. The free electrons' damping isn't calculated, but taken as 0.1 eV. The transitions between bands are smeared by 0.1 eV, and their lifetimes, which would smooth peaks and dips, are left out.", "A reflectance is a flat surface's at normal incidence, and the colour is that of its mirror reflection in daylight. They and ε are means over polarisations. The film is free-standing and has that mean ε, and the sunlight is AM1.5G. The sphere is far smaller than the wavelength, and a value for a range is a mean over photon energy.", "The lowest plasmon is taken as the first energy at which ε₁ rises through zero with an ε₂ under 2, or under 5 if that zero is sharp. The strongest peak of energy loss can lie far higher. Over 8 eV ε₁ often grazes zero, so the plasmon can be many eV wide, and another zero could have counted. Its energy hasn't been tested against measurement."], "structure": {"cell": {"a": 4.548, "b": 16.798, "c": 7.71}, "sites": [["Ca", "4c", 0, 0.3705, 0.25], ["Au", "4c", 0, 0.7269, 0.25], ["In", "4a", 0, 0, 0], ["In", "4c", 0, 0.5599, 0.25], ["In", "8f", 0, 0.1784, 0.0491]], "relaxed_in": "r²SCAN", "starting_structure": "a calculated one from the Alexandria database"}, "values": {"unscreened_plasma_energy_of_free_electrons_eV": 4.65, "least_unscreened_plasma_energy_over_polarisations_eV": 4.24, "polarisation_of_plasmon_and_onset": "along a", "lowest_plasmon_eV": 11.24, "interband_onset_eV": null, "reflectance_percent": {"450 nm": 70, "550 nm": 68, "633 nm": 71, "650 nm": 71}, "permittivity_at_633_nm": {"ε1": -16, "ε2": 26}, "interband_ε2": {"0.5 eV": 103, "0.75 eV": 67, "1 eV": 51, "1.25 eV": 47, "1.5 eV": 39, "2 eV": 25, "3 eV": 12, "5 eV": 3.2}, "plasmonic_quality_−ε1/ε2_at_633_nm": 0.61, "colour_CIELAB": {"L*": 87, "a*": 2, "b*": 0, "C*": 2}, "sunlight_absorbed_by_an_opaque_piece_percent": 28, "daylight_through_a_10_nm_film_percent": 17, "width_of_hyperbolic_range_eV": 0.0, "absorption_of_a_small_sphere_in_water_um2_per_um3": {"400 to 700 nm": 11, "700 to 1350 nm": 3.2}, "mean_interband_ε2_from_800_to_2500_nm": 57}, "ground_state": {"method": "r²SCAN", "program": "dft", "energy_above_hull_meV_per_atom": 20, "magnetic_order": "none"}, "notes_on_the_results": {"notes": ["The free electrons' plasma energy is 4.65 eV (5.2 along a, 4.2 along b and 4.4 along c). The plasmon is given for light polarised along a, where the crystal conducts best. With the transitions between bands, the lowest plasmon lies at 11.24 eV, where that polarisation's ε₁ rises through zero and ε₂, with the free electrons' part, is 0.47.", "For light polarised along a, the ε₂ of the transitions between bands is already over 1 at 0.3 eV, the lowest energy that is looked at, so no onset is given. A clear window, in which it stays under 1 just above the plasmon, is looked for only where the plasmon lies under 5 eV.", "At 633 nm, depending on the polarisation, it reflects 72% along a, 71% along b and 70% along c, a contrast of 2 points.", "The absorption of a small sphere of it in water has no strong, clear peak between 0.5 and 5 eV, but rises to 150 μm² per μm³ by 5 eV. The sphere's plasmon needs ε₁ near −3.5 and a small ε₂.", "The remaining notes are on the crystal's structure and ground state.", "The crystal's relaxation began in space group P2_1/m with 12 atoms in the primitive cell, and ended within 0.03 Å of the higher symmetry of space group Cmcm."]}, "run_times": {"this_property": ["r²SCAN single point with independent-particle optics (12 atoms, 224 k-points, 112-point k-mesh for the optics, 174 bands, k·p interpolation between the k-points): 73 s on 16 vCPUs (AMD EPYC)."]}}